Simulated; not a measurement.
{"formula": "RhSbSe", "space_group": "Pca2_1", "property": "electric field gradients and quadrupole couplings", "method": {"name": "r²SCAN", "program": "dft", "known_error": "In our tests on 74 crystals, 83 quadrupole couplings of various elements lay typically 10% from the measured ones, and within 25% four times in five, though small ones can be far off."}, "notes": ["The gradients are for atoms at rest. Vzz is the tensor's principal value of largest size. A coupling is the size of eQVzz/h, for the isotope's tabulated quadrupole moment Q (Stone, IAEA, INDC(NDS)-0833, 2021).", "Spin–orbit coupling is left out, which can move the gradients at and beside Sb. In our tests it moved some heavy elements' by next to nothing, and Bi's in Bi₂Se₃ by over half."], "caution": "The crystal's structure or ground state is in some doubt; see the notes after the results.", "structure": {"cell": {"a": 6.228, "b": 6.228, "c": 6.218}, "sites": [["Rh", "4a", 0.0011, 0.2449, 0], ["Sb", "4a", 0.1207, 0.6283, 0.1209], ["Se", "4a", 0.1228, 0.1275, 0.3783]], "relaxed_in": "r²SCAN", "starting_structure": "a calculated one from the Alexandria database"}, "values": {"sites": {"Rh": {"Vzz_1e21_V_per_m2": -4.02, "asymmetry": 0.06}, "Sb": {"Vzz_1e21_V_per_m2": 34.9, "asymmetry": 0.04, "Vzz_axis": "towards a neighbouring Se", "isotope": "121Sb", "quadrupole_coupling_size_MHz": 458, "highest_NQR_line_MHz": 137}, "Se": {"Vzz_1e21_V_per_m2": 9.25, "asymmetry": 0.2}}}, "ground_state": {"method": "r²SCAN", "program": "dft", "energy_above_hull_meV_per_atom": 0, "magnetic_order": "none"}, "notes_on_the_results": {"notes": ["Among the atoms of Sb, Vzz lies along 4 different directions.", "By Löwdin's projections, Sb's p orbital along the axis of Vzz holds 0.80 electrons, and the two across it 1.13 each on average. These counts move charge from anions to cations, so they compare only between sites with like neighbours, and to about 0.03 electron. In our tests such counts followed large changes of a gradient, but not always those of about 10%.", "The remaining notes are on the crystal's structure and ground state.", "Without spin–orbit coupling, a narrow gap in r²SCAN of a compound of Sb, Te, Hg or Tl can be too wide as well as too narrow."]}, "run_times": {"this_property": ["r²SCAN single point with electric field gradients (12 atoms, 150 k-points): 24 s on 4 vCPUs (AMD EPYC).", "r²SCAN single point (12 atoms, 150 k-points): 36 s on 4 vCPUs (AMD EPYC).", "Together these used 4.0 vCPU-minutes."]}}